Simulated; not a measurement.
{"formula": "SrTaO2N", "space_group": "Cc", "property": "elastic stiffness", "method": {"name": "r²SCAN, from the stresses under strains of about 1% with the atoms relaxed, at 0 K", "program": "dft", "known_error": "In our tests of r²SCAN on semiconductors and insulators without moments, the bulk modulus was typically 6% from the measured one (167 crystals), and the shear modulus 4%, mostly too high (57)."}, "notes": ["The constants are the independent ones, in Voigt's notation, with x along a and y in the plane of a and b.", "The first three moduli are a polycrystal's, as Hill's means of Reuss's and Voigt's bounds, and they give the sound speeds and the Debye temperature. The hydrostatic bulk modulus is a single crystal's, in the limit of zero pressure. The minimum conductivity is Cahill's estimate of what vibrations alone would carry in the same solid fully disordered, at high temperature, and isn't the crystal's.", "An elastically stable crystal can still have unstable vibrations.", "The values leave out spin–orbit coupling.", "The remaining notes are on the crystal's structure and ground state.", "The gap in r²SCAN is typically 20 to 30% too narrow, by our tests."], "values": {"bulk_modulus_GPa": 163, "shear_modulus_GPa": 106, "young_modulus_GPa": 261, "poisson_ratio": 0.23, "elastically_stable": true, "elastic_constants_GPa": {"C11": 235, "C12": 114, "C13": 72.3, "C22": 311, "C23": 114, "C33": 351, "C44": 112, "C55": 110, "C66": 116, "C15": 8.2, "C25": 1.0, "C35": 3.9, "C46": 1.0}, "density_g_per_cm3": 7.96, "hydrostatic_bulk_modulus_GPa": 160, "bulk_modulus_bounds_GPa": [160, 166], "shear_modulus_bounds_GPa": [104, 107], "universal_anisotropy_index": 0.2, "bulk_over_shear_modulus": 1.55, "young_moduli_along_x_y_z_GPa": [189, 236, 305], "linear_compressibilities_along_x_y_z_per_TPa": [3.01, 1.46, 1.76], "longitudinal_sound_speed_km_per_s": 6.18, "transverse_sound_speed_km_per_s": 3.64, "mean_sound_speed_km_per_s": 4.04, "debye_temperature_K": 509, "minimum_lattice_thermal_conductivity_W_per_m_K": 1.3}, "structure": {"cell": {"a": 8.088, "b": 8.171, "c": 7.943, "beta": 90.11}, "sites": [["Sr", "4a", 0, 0.0032, 0], ["Sr", "4a", 0.0132, 0.4965, 0.4959], ["Ta", "4a", 0.247, 0.2464, 0.7477], ["Ta", "4a", 0.2635, 0.2361, 0.2453], ["O", "4a", 0.0186, 0.2619, 0.2043], ["O", "4a", 0.2301, 0.2594, 0.4925], ["O", "4a", 0.2748, 0.4955, 0.7422], ["O", "4a", 0.3022, 0.2564, 0.9928], ["N", "4a", 0.0144, 0.2518, 0.7762], ["N", "4a", 0.2607, 0.0016, 0.2427]], "relaxed_in": "r²SCAN", "starting_structure": "a calculated one from the Open Quantum Materials Database"}, "ground_state": {"method": "r²SCAN", "program": "dft", "energy_above_hull_meV_per_atom": 0, "magnetic_order": "none"}, "notes_on_the_results": {"notes": ["The remaining notes are on the crystal's structure and ground state.", "The crystal's relaxation began in space group P1 with 20 atoms in the primitive cell, and ended within 0.03 Å of the higher symmetry of space group Cc."]}, "run_times": {"this_property": ["r²SCAN relaxation in a fixed cell for the elastic constants, 9 runs (20 atoms, 72 k-points): from 22 s to 62 s (both of those: 6 steps) on 16 vCPUs (Intel Xeon), summing to 6.2 min."]}}